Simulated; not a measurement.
{"formula": "RbAlF4", "space_group": "P4/mmm", "property": "infrared spectrum", "method": {"name": "r²SCAN, from the harmonic vibrations at Γ and the Born charges", "program": "dft", "known_error": "In our tests of r²SCAN on 200 measured infrared and Raman lines of 41 crystals, half of the frequencies were within 1.6% and nine in ten within 7%, soft ones worst, but no intensity was compared with a measurement."}, "notes": ["Only a few kinds of bond are examined in naming a mode's motion, so it may also stretch others.", "The lines are at their harmonic, transverse frequencies. Stability away from Γ wasn't calculated. Intensities are areas, averaged over directions and for a mole of the formula as it's written. A relative one has the largest as 100, and is null where symmetry forbids the line. Brackets give the direction of the field that is absorbed. Only the main shares of the kinetic energy are given.", "The remaining notes are on the crystal's structure and ground state.", "A measured crystal that otherwise matches it is reported with a distortion to a lower symmetry, which the calculated one lacks.", "The gap of a halide in r²SCAN is typically 25 to 35% too narrow, by our tests."], "structure": {"cell": {"a": 3.658, "c": 6.267}, "sites": [["Rb", "1a", 0, 0, 0], ["Al", "1d", 0.5, 0.5, 0.5], ["F", "2e", 0, 0.5, 0.5], ["F", "2h", 0.5, 0.5, 0.2186]], "relaxed_in": "r²SCAN", "starting_structure": "a calculated one from the Materials Project"}, "values": {"infrared_active_lines": 7, "strongest_line_cm-1": 329, "its_intensity_km_per_mol": 617, "total_intensity_km_per_mol": 1707, "highest_polar_longitudinal_frequency_cm-1": 773, "lines": [{"frequency_cm-1": 82, "symmetry": "A2u (∥ c)", "relative_intensity": 8, "raman_active": false, "kinetic_energy": "Rb 54%, F 39%"}, {"frequency_cm-1": 85, "symmetry": "Eu (⊥ c)", "relative_intensity": 8, "raman_active": false, "kinetic_energy": "Rb 53%, F 34%"}, {"frequency_cm-1": 208, "symmetry": "Eu (⊥ c)", "relative_intensity": 4, "raman_active": false, "kinetic_energy": "F 99%"}, {"frequency_cm-1": 234, "symmetry": "Eg", "relative_intensity": null, "raman_active": true, "kinetic_energy": "F 100%"}, {"frequency_cm-1": 240, "symmetry": "B2u", "relative_intensity": null, "raman_active": false, "kinetic_energy": "F 100%"}, {"frequency_cm-1": 329, "symmetry": "Eu (⊥ c)", "relative_intensity": 100, "raman_active": false, "kinetic_energy": "Al 54%, F 46%"}, {"frequency_cm-1": 398, "symmetry": "A2u (∥ c)", "relative_intensity": 5, "raman_active": false, "kinetic_energy": "F 83%, Al 16%"}, {"frequency_cm-1": 537, "symmetry": "A1g", "relative_intensity": null, "raman_active": true, "kinetic_energy": "F 100%", "motion": "stretches Al–F"}, {"frequency_cm-1": 601, "symmetry": "Eu (⊥ c)", "relative_intensity": 79, "raman_active": false, "kinetic_energy": "F 82%, Al 18%", "motion": "stretches Al–F"}, {"frequency_cm-1": 675, "symmetry": "A2u (∥ c)", "relative_intensity": 72, "raman_active": false, "kinetic_energy": "Al 63%, F 37%", "motion": "stretches Al–F"}]}, "ground_state": {"method": "r²SCAN", "program": "dft", "energy_above_hull_meV_per_atom": 0, "magnetic_order": "none"}, "notes_on_the_results": {"notes": ["By symmetry, the optical modes are A1g + Eg, seen in Raman spectra alone; 3A2u + 4Eu, seen in infrared spectra alone; and B2u, seen in neither.", "The Born charges, as means over directions and each element's atoms, are 1.24 for Rb, 2.92 for Al and −1.04 for F. A line's dipole needn't follow from the mean Born charges, since their principal values run from −1.64 to −0.71 for F."]}, "run_times": {"this_property": ["r²SCAN DFPT Γ-point phonons, permittivity and Born charges with their ground state (6 atoms, 100 k-points, further k-points of its own for the field's response): 24 s on 4 vCPUs (AMD EPYC)."]}}